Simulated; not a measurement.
{"material": "amorphous InGaZnO₄", "defect": "O vacancy", "method": "These results are calculated by density functional theory, in the hybrid HSE06 unless a key names another functional. The film is modelled by 6 periodic cells, with no surface, which were chosen from 8 for a low energy and a wide gap. First the learned potential PET-MAD-S 1.6 quenched them from the melt at about 60 K/ps, with springs to keep hot anions from pairing. r²SCAN then aged each by keeping whichever of over 100 local disturbances lowered it, and r²SCAN+rVV10 relaxed it to zero stress. Plain r²SCAN then relaxed its atoms once more. Each site is a random O atom of a cell. The film only relaxes about the defect, and isn't melted or annealed with it. The search can move the defect by a bond or more, and to another place at each charge. Our plane-wave PAW DFT code relaxed each charge at fixed volume and spin, first in r²SCAN (500 eV) from distorted starts and from the neighbouring charges' structures, and then in HSE06 (450 eV) from the best of those, at the k-point (¼, ¼, ¼), with Γ too for the band edges. Spin–orbit coupling and zero-point motion are left out. Charged cells have Kumagai and Oba's correction, and vertical levels that of Gake et al., both in our own code, with the film's dielectric constants from perturbation theory in r²SCAN, at Γ in one to three of its cells.", "known_error": "In our tests, mostly on vacancies, H and main-group guests in oxides and nitrides, a site's thermodynamic level in HSE06 moved by 0.05 eV in VASP at the same structures (root mean square), by 0.2 in a cell four times as large, and by 0.2 with 60% more starts, which moved a mean of six sites by 0.1. Most hardly moved, and a few by 1 eV or more. Those starts moved HSE06's vertical levels by 0.4 eV, and formation energies in both HSE06 and r²SCAN by 0.2, apart from two sites in Si₃N₄. Where we compared them, HSE06's gaps of such cells lay from about 1.5 eV under measured ones (SiO₂ and AlN) to about 1 over (Nb₂O₅), so whether a level near an edge is in a real film's gap isn't settled.", "check_against_measurements": "In HSE06, eleven vertical levels in amorphous oxides were 0.9 eV from measured absorption, photoemission and detrapping energies (root mean square), which misses our bar of 0.6, though an absorption also has the attraction that these leave out. The error in a change was 1.2 eV, against 2.1 for predicting none. HSE06's thermodynamic levels in two silicate glasses failed against redox potentials in melts: under 80% of pairs were in order, and changes were worse than predicting none. A melt compensates each charge and these cells don't, and the errors follow the defect's charge, by about 1 eV for each unit.", "definitions": "A level is the Fermi level at which two relaxed charges are equal in energy, whatever barrier lies between them. A vertical level keeps the atoms of its first charge, and has no attraction between electron and hole. Each method's edges are its own highest filled and lowest empty levels of the same cell with nothing added. They can be tail states, and they and the film's own traps can lie on the miscoordinated atoms that a fast quench leaves. U is the level at which a charge gains an electron less that at which it loses one. It is given only at sites where every carrier is on or beside the defect, so its mean needn't be the difference of the mean levels. A carrier counts as spread if under about half of it lies in a sphere of 15 atoms' volume. So small a cell can't hold a shallow, hydrogen-like state. A state with no unpaired electron is spin-restricted. Each method has its own state of each charge, which is the lowest that it found, except that one with a spread carrier has to be 0.7 eV lower to count, and one with a carrier trapped elsewhere 0.5 eV. Charges that weren't tried can be lower, as the film itself can trap further carriers. A bond is any contact within 0.45 Å of the covalent radii's sum that no third atom bridges at over 80°. Formation energies have the Fermi level at the method's own valence edge, and exchange atoms with O₂ molecules. They leave out what the glass itself gained, where undoing the defect shows a gain. That as first relaxed is of the vacancy where it was made, with no search. An atom's spin or share is that in its Voronoi cell.", "charges_tried": ["+2", "+1", "0", "−1", "−2"], "site": "11 of 12", "place_angstrom": [2.16, 9.14, 2.52], "bonds_of_the_O_that_was_there_in_r2scan": "Ga at 1.87, Zn at 2.02, Ga at 2.11, In at 2.20 Å", "the_host_cells_atoms_by_number_of_bonds_in_r2scan": {"Ga": {"4": 8, "5": 6, "6": 1}, "In": {"5": 9, "6": 6}, "O": {"3": 26, "4": 33, "5": 1}, "Zn": {"4": 9, "5": 6}}, "structure_before_relaxing_made_from_the_r2scan_host": {"lattice_angstrom": [[10.6, -0.059, 0.395], [-0.066, 11.175, 0.141], [0.393, 0.138, 10.858]], "positions_angstrom": {"Ga1": [1.38, 1.58, 4.5], "Ga2": [7.53, 7.0, 7.79], "Ga3": [9.62, 3.79, 11.62], "Ga4": [6.83, 8.03, 1.94], "Ga5": [9.24, 5.79, 5.77], "Ga6": [1.79, 3.6, 10.09], "Ga7": [7.7, 9.01, 9.91], "Ga8": [8.9, 9.95, 2.84], "Ga9": [10.63, 9.94, 10.48], "Ga10": [6.16, 10.02, 4.34], "Ga11": [10.18, 0.3, 7.82], "Ga12": [4.55, 5.73, 8.02], "Ga13": [0.6, 0.94, 1.08], "Ga14": [3.79, 7.86, 2.95], "Ga15": [2.96, 10.73, 3.1], "In16": [4.74, 8.88, 8.29], "In17": [4.04, 1.18, 6.01], "In18": [5.61, 6.95, 5.17], "In19": [6.97, 5.19, 2.85], "In20": [2.23, 6.42, 6.03], "In21": [8.05, 1.34, 9.71], "In22": [6.56, 4.03, 5.97], "In23": [4.73, 2.64, 8.94], "In24": [10.04, 5.07, 8.82], "In25": [2.7, 0.05, 8.93], "In26": [8.59, 1.82, 3.44], "In27": [10.65, 8.45, 7.77], "In28": [0.81, 7.82, 3.64], "In29": [9.82, 7.12, 0.9], "In30": [0.23, 4.5, 3.02], "O31": [0.6, 2.84, 11.37], "O32": [8.21, 6.08, 9.19], "O33": [2.21, 4.14, 2.46], "O34": [0.51, 6.43, 2.05], "O35": [2.48, 11.25, 4.87], "O36": [0.88, 3.6, 8.49], "O37": [1.32, 8.24, 10.39], "O38": [10.33, 5.34, 10.89], "O39": [8.12, 6.76, 2.06], "O40": [5.58, 7.15, 3.04], "O41": [2.74, 2.77, 5.14], "O42": [0.54, 1.57, 6.31], "O43": [2.83, 6.67, 3.99], "O44": [5.39, 4.55, 9.18], "O45": [3.86, 10.44, 7.25], "O46": [8.47, 1.33, 7.61], "O47": [1.84, 1.09, 2.49], "O48": [6.68, 8.7, 5.5], "O49": [3.15, 2.37, 10.46], "O50": [8.86, 3.96, 2.55], "O51": [7.97, 11.05, 4.67], "O52": [1.2, -0.35, -0.07], "O53": [6.78, 8.56, 8.34], "O54": [3.13, 1.77, 7.86], "O55": [9.65, 8.81, 4.06], "O56": [5.58, 0.54, 4.77], "O57": [8.51, 3.34, 10.25], "O58": [6.19, 5.92, 7.02], "O59": [5.65, 2.38, 6.96], "O60": [4.06, 10.01, 10.06], "O61": [4.07, 7.58, 6.56], "O62": [4.29, 9.35, 4.07], "O63": [10.51, 2.56, 4.36], "O64": [3.48, 7.29, 1.2], "O65": [7.12, 10.67, 10.28], "O66": [7.86, 2.65, 5.19], "O67": [10.95, 5.73, 5.14], "O68": [5.98, 4.92, 0.96], "O69": [9.68, 0.44, 2.34], "O70": [9.35, 9.18, 1.2], "O71": [4.34, 11.2, 1.99], "O72": [1.4, 8.38, 5.66], "O73": [4.21, 7.08, 9.25], "O74": [0.95, 6.62, 7.83], "O75": [9.0, 7.33, 6.73], "O76": [7.11, 1.85, 1.99], "O77": [5.32, 4.84, 4.45], "O78": [6.61, 8.07, 11.09], "O79": [1.01, 10.21, 8.31], "O80": [9.51, 10.02, 7.08], "O81": [9.87, 11.61, 9.85], "O82": [7.02, 9.69, 2.68], "O83": [9.47, 8.56, 9.65], "O84": [2.6, 5.19, 10.42], "O85": [4.55, 2.83, 2.53], "O86": [6.02, 1.85, 10.33], "O87": [9.13, 4.42, 7.02], "O88": [7.72, 5.6, 4.8], "O89": [3.25, 4.88, 7.04], "Zn90": [2.38, 8.95, 0.52], "Zn91": [7.26, 0.97, 6.08], "Zn92": [7.14, 4.77, 10.0], "Zn93": [3.66, 4.05, 3.83], "Zn94": [3.07, 9.4, 5.75], "Zn95": [8.57, 9.28, 5.63], "Zn96": [1.99, 3.18, 6.99], "Zn97": [5.28, 6.62, 10.97], "Zn98": [5.12, -0.26, 0.12], "Zn99": [5.55, 1.21, 2.92], "Zn100": [2.28, 5.76, 1.36], "Zn101": [5.82, 2.95, 1.01], "Zn102": [2.97, 2.49, 1.53], "Zn103": [9.54, 2.65, 6.36], "Zn104": [2.14, 6.77, 9.43]}}, "gap_in_hse06_ev": 2.5, "gap_in_r2scan_ev": 1.34, "levels": [{"charges": "+2/+1", "above_valence_edge_in_hse06_ev": null, "below_conduction_edge_in_hse06_ev": null, "notes_on_hse06": ["Here there is no value, as a carrier is spread over the cell at charge +1."]}, {"charges": "+1/0", "above_valence_edge_in_hse06_ev": null, "below_conduction_edge_in_hse06_ev": null, "notes_on_hse06": ["Here there is no value, as a carrier is spread over the cell at charge +1."]}, {"charges": "0/−1", "above_valence_edge_in_hse06_ev": null, "below_conduction_edge_in_hse06_ev": null, "notes_on_hse06": ["Here there is no value, as a carrier is spread over the cell at charge −1."]}, {"charges": "−1/−2", "above_valence_edge_in_hse06_ev": null, "below_conduction_edge_in_hse06_ev": null, "notes_on_hse06": ["Here there is no value, as a carrier is spread over the cell at charge −1 and −2."]}, {"charges": "+2/0", "above_valence_edge_in_hse06_ev": 3.05, "below_conduction_edge_in_hse06_ev": -0.54, "above_valence_edge_in_r2scan_ev": 2.12, "notes_on_hse06": ["Here it lies above the conduction edge, so charge 0 is at best metastable."]}], "vertical_levels": [{"from_charge": "0", "to_charge": "+1", "above_valence_edge_in_hse06_ev": 0.21, "below_conduction_edge_in_hse06_ev": 2.29}], "neutral_formation_energy_as_first_relaxed_in_hse06_ev": 4.12, "neutral_formation_energy_as_first_relaxed_in_r2scan_ev": 4.33, "states_in_hse06": [{"charge": "+2", "unpaired_electrons": 0, "lowest_of_the_charges_tried_at_fermi_levels": "throughout the gap", "formation_energy_in_hse06_ev": -1.97, "formation_energy_in_r2scan_ev": 0.09, "correction_included_in_hse06_ev": 0.29, "O_atoms_that_moved_over_1.2_angstrom_and_may_have_moved_the_defect": 1, "unpaired_electrons_tried_in_either_method": [0], "starts": {"HSE06": 1, "r²SCAN": 9}, "largest_force_ev_per_angstrom": 0.009, "relaxed_positions_of_atoms_that_moved_over_0.15_angstrom": {"Ga4": [6.73, 8.2, 2.01], "Ga10": [6.45, 10.19, 4.47], "Ga14": [3.6, 7.7, 2.83], "Ga15": [2.87, 10.83, 3.02], "In21": [8.16, 1.3, 9.85], "In27": [10.52, 8.38, 7.88], "O35": [2.32, 11.19, 4.79], "O39": [8.01, 6.9, 2.13], "O40": [5.37, 7.73, 3.22], "O41": [2.85, 2.69, 5.07], "O46": [8.65, 1.47, 7.8], "O49": [3.13, 2.27, 10.34], "O51": [7.88, 11.25, 5.0], "O55": [9.72, 8.94, 4.18], "O56": [5.12, 0.17, 4.38], "O59": [5.74, 2.28, 6.81], "O61": [4.15, 7.42, 6.59], "O62": [2.3, 9.09, 2.64], "O64": [3.39, 7.18, 1.1], "O66": [7.97, 2.77, 5.26], "O71": [4.32, 10.87, 1.92], "O72": [1.27, 8.36, 5.76], "O77": [5.36, 4.9, 4.27], "O79": [1.17, 10.27, 8.11], "O80": [9.46, 10.02, 7.25], "O81": [9.99, 11.52, 9.91], "O82": [7.17, 9.81, 2.78], "O85": [4.51, 2.7, 2.39], "Zn91": [7.4, 1.17, 6.37], "Zn93": [3.73, 3.94, 3.73], "Zn94": [2.2, 9.93, 6.3], "Zn99": [5.51, 1.04, 2.68], "Zn100": [2.14, 5.68, 1.24], "Zn103": [9.66, 2.75, 6.44]}}, {"charge": "+1", "unpaired_electrons": 1, "carriers": "some spread over the cell", "O_atoms_that_moved_over_1.2_angstrom_and_may_have_moved_the_defect": 1, "atoms_with_most_spin": [{"atom": "In22", "spin": 0.04, "from_where_the_vacancy_was_made_angstrom": 7.5, "bonds": "O at 2.02, O at 2.14, O at 2.15, O at 2.18, O at 2.29 Å"}], "unpaired_electrons_tried_in_either_method": [1], "starts": {"HSE06": 3, "r²SCAN": 25}, "largest_force_ev_per_angstrom": 0.021, "relaxed_positions_of_atoms_that_moved_over_0.15_angstrom": {"Ga4": [6.73, 8.2, 2.01], "Ga10": [6.42, 10.18, 4.46], "Ga14": [3.6, 7.71, 2.83], "In21": [8.16, 1.31, 9.85], "In27": [10.52, 8.37, 7.88], "O35": [2.3, 11.18, 4.8], "O39": [8.01, 6.91, 2.12], "O40": [5.36, 7.77, 3.22], "O41": [2.84, 2.68, 5.07], "O46": [8.65, 1.47, 7.8], "O51": [7.85, 11.25, 4.99], "O55": [9.71, 8.94, 4.19], "O56": [5.07, 0.13, 4.34], "O59": [5.73, 2.25, 6.81], "O61": [4.14, 7.42, 6.59], "O62": [2.3, 9.1, 2.64], "O64": [3.39, 7.18, 1.1], "O66": [7.97, 2.77, 5.26], "O70": [9.49, 9.15, 1.27], "O71": [4.32, 10.88, 1.9], "O72": [1.26, 8.36, 5.76], "O77": [5.35, 4.91, 4.26], "O79": [1.16, 10.26, 8.12], "O80": [9.46, 10.03, 7.25], "O81": [10.0, 11.52, 9.92], "O82": [7.17, 9.81, 2.77], "O85": [4.52, 2.69, 2.4], "Zn91": [7.39, 1.16, 6.38], "Zn93": [3.73, 3.94, 3.73], "Zn94": [2.19, 9.92, 6.3], "Zn99": [5.53, 1.02, 2.66], "Zn100": [2.14, 5.69, 1.24], "Zn103": [9.65, 2.75, 6.44]}}, {"charge": "0", "unpaired_electrons": 0, "carriers": "on or beside the defect", "formation_energy_in_hse06_ev": 4.12, "formation_energy_in_r2scan_ev": 4.33, "shortest_new_or_shortened_unbridged_contacts_between_the_films_cations": ["Ga15–In28 at 2.90 Å"], "other_minima": [{"uncorrected_energy_over_this_in_hse06_ev": -0.47, "unpaired_electrons": 0, "carriers": "some spread over the cell"}, {"uncorrected_energy_over_this_in_hse06_ev": 0.31, "unpaired_electrons": 2, "carriers": "some away from the defect"}], "unpaired_electrons_tried_in_either_method": [0, 2], "starts": {"HSE06": 3, "r²SCAN": 31}, "largest_force_ev_per_angstrom": 0.036, "relaxed_positions_of_atoms_that_moved_over_0.15_angstrom": {"Ga8": [8.78, 10.03, 2.79], "Ga14": [3.92, 7.67, 3.02], "Ga15": [2.83, 10.64, 3.05], "In18": [5.45, 6.84, 5.19], "In22": [6.71, 4.01, 6.02], "In28": [0.93, 8.48, 3.39], "In29": [9.89, 7.12, 1.07], "O34": [0.57, 6.58, 2.29], "O43": [3.35, 6.37, 4.21], "O62": [4.18, 9.25, 3.99], "O64": [3.4, 7.41, 1.29], "O67": [11.08, 5.42, 5.38], "O72": [1.4, 8.32, 5.52], "O76": [7.04, 1.9, 2.11], "O77": [5.51, 4.72, 4.44], "O80": [9.61, 10.04, 6.9], "O88": [7.92, 5.46, 4.8]}}, {"charge": "−1", "unpaired_electrons": 1, "carriers": "some spread over the cell", "shortest_new_or_shortened_unbridged_contacts_between_the_films_cations": ["Ga15–In28 at 2.87 Å"], "atoms_with_most_spin": [{"atom": "In22", "spin": 0.03, "from_where_the_vacancy_was_made_angstrom": 7.7, "bonds": "O at 2.05, O at 2.11, O at 2.15, O at 2.22, O at 2.25 Å"}], "other_minima": [{"uncorrected_energy_over_this_in_hse06_ev": 0.82, "unpaired_electrons": 1, "carriers": "on or beside the defect"}], "unpaired_electrons_tried_in_either_method": [1], "starts": {"HSE06": 4, "r²SCAN": 30}, "largest_force_ev_per_angstrom": 0.029, "relaxed_positions_of_atoms_that_moved_over_0.15_angstrom": {"Ga8": [8.77, 10.03, 2.79], "Ga14": [3.92, 7.67, 3.02], "Ga15": [2.81, 10.64, 3.05], "In18": [5.46, 6.84, 5.2], "In22": [6.71, 4.01, 6.04], "In28": [0.93, 8.49, 3.39], "In29": [9.9, 7.12, 1.07], "O34": [0.58, 6.6, 2.29], "O43": [3.34, 6.37, 4.2], "O62": [4.17, 9.26, 3.98], "O64": [3.4, 7.42, 1.29], "O67": [11.08, 5.42, 5.38], "O72": [1.39, 8.33, 5.51], "O77": [5.51, 4.72, 4.46], "O80": [9.61, 10.04, 6.9], "O88": [7.9, 5.48, 4.81]}}, {"charge": "−2", "unpaired_electrons": 0, "carriers": "some spread over the cell", "shortest_new_or_shortened_unbridged_contacts_between_the_films_cations": ["Ga15–In28 at 2.85 Å"], "other_minima": [{"uncorrected_energy_over_this_in_hse06_ev": 0.74, "unpaired_electrons": 0, "carriers": "on or beside the defect"}], "unpaired_electrons_tried_in_either_method": [0], "starts": {"HSE06": 2, "r²SCAN": 29}, "largest_force_ev_per_angstrom": 0.028, "relaxed_positions_of_atoms_that_moved_over_0.15_angstrom": {"Ga8": [8.78, 10.03, 2.79], "Ga14": [3.92, 7.67, 3.02], "Ga15": [2.8, 10.63, 3.05], "In18": [5.46, 6.84, 5.2], "In22": [6.7, 4.01, 6.05], "In28": [0.93, 8.5, 3.38], "In29": [9.9, 7.12, 1.08], "O34": [0.58, 6.6, 2.3], "O43": [3.33, 6.37, 4.19], "O62": [4.17, 9.25, 3.98], "O64": [3.4, 7.42, 1.29], "O67": [11.08, 5.42, 5.39], "O72": [1.39, 8.33, 5.51], "O77": [5.5, 4.72, 4.46], "O80": [9.62, 10.05, 6.91], "O88": [7.89, 5.5, 4.82]}}]}